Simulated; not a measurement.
{"formula": "Ge3Se4", "space_group": "C2/m", "property": "relaxed structure and formation energy", "method": {"name": "r²SCAN", "program": "dft", "known_error": "On compounds other than oxides and halides in our tests, it missed measured formation enthalpies by 0.06 eV per atom and volumes by 1.6% on average. Its competing phases and elements may have used any of our builds. Put on one zero, their energies agreed within 0.13 meV per atom in nine of ten, but about one magnetic run in fifty ended in another state."}, "notes": ["A learned potential took the relaxation's first steps, and DFT finished it. No distortion of lower symmetry was looked for, except any that an order of spins or orbitals brings, so the crystal may be unstable against one.", "The hull is built from a list of measured and predicted phases of these elements, in the same method. Most of those were relaxed by a learned potential and then loosely by DFT, which in a few left the potential's cell as it was.", "The states at the Fermi level are averaged over about 0.1 eV.", "A label such as Ge1 counts that element's sites, in the structure's order.", "The formation energy is relative to diamond Ge and trigonal Se.", "Our list of phases has no other structure of this formula, so none was compared."], "structure": {"cell": {"a": 14.49, "b": 3.759, "c": 6.601, "beta": 116.31}, "sites": [["Ge", "2a", 0, 0, 0], ["Ge", "4i", 0.261, 0, 0.2813], ["Se", "4i", 0.126, 0, 0.4556], ["Se", "4i", 0.3742, 0, 0.0332]], "relaxed_in": "r²SCAN", "before_relaxation": {"source": "a calculated one from the Alexandria database", "space_group": "C2/m", "cell": {"a": 14.588, "b": 3.794, "c": 6.648, "beta": 116.03}, "sites": [["Ge", "2a", 0, 0, 0], ["Ge", "4i", 0.2595, 0, 0.2807], ["Se", "4i", 0.1255, 0, 0.457], ["Se", "4i", 0.3714, 0, 0.0305]]}}, "values": {"formation_energy_eV_per_atom": -0.139, "energy_above_hull_meV_per_atom": 133, "cohesive_energy_eV_per_atom": 3.25, "band_gap_eV": 0.0, "states_at_fermi_level_per_eV_per_atom": 0.33, "unenhanced_sommerfeld_coefficient_mJ_per_K2_per_mol_of_atoms": 0.78, "density_g_per_cm3": 5.5, "volume_Å3_per_atom": 23.02, "magnetic_order": "none", "dimensions_of_bonding": 3, "is_polar": false, "nearest_neighbours_Å": {"Ge–Se": 2.59}, "neighbours": {"Ge1": "6 Se (4 at 2.69 and 2 at 2.74 Å) [GeSe₆ octahedron, angles 87 to 93°]", "Ge2": "6 Se at 2.59 to 2.84 Å [GeSe₆ octahedron, angles 83 to 94°]", "Se1": "4 Ge (2 at 2.59, 1 at 2.67 and 1 at 2.74 Å)", "Se2": "5 Ge (2 at 2.69, 1 at 2.78 and 2 at 2.84 Å)"}, "shortest_distances_of_other_pairs_Å": {"Ge–Ge": 3.39}, "lowest_mixture_of_other_formulas": [{"formula": "GeSe2", "space_group": "P2_1/c", "share_of_atoms": 0.857, "formation_energy_eV_per_atom": -0.317, "structure_is_from": "the Materials Project"}, {"formula": "Ge", "share_of_atoms": 0.143}], "energy_above_that_mixture_meV_per_atom": 133}, "notes_on_the_results": {"notes": ["Through its 6 Se, Ge1 shares faces with 2 Ge, edges with 2 Ge, and corners with 12 Ge (Ge–Se–Ge 130 to 132°). Through its 6 Se, Ge2 shares a face with 1 Ge, edges with 6 Ge, and corners with 6 Ge (Ge–Se–Ge 130 to 132°).", "No moments survive from a start with parallel spins."]}, "run_times": {"relaxation_and_ground_state": ["The learned potential PET-MAD, first guess at the structure, which DFT may not use (7 atoms): 14 s on 4 vCPUs (Intel Xeon).", "r²SCAN single point, 4 runs (7 atoms): from 7 s (192 k-points, light settings) to 27 s (648 k-points) on 4 vCPUs, summing to 57 s.", "r²SCAN relaxation (7 atoms, 240 k-points, 9 steps): 78 s on 4 vCPUs (Intel Xeon Platinum 8259CL).", "r²SCAN relaxation (7 atoms, 648 k-points, 5 steps): 37 s on 16 vCPUs (Intel Xeon).", "r²SCAN single point with band energies (7 atoms, 288 k-points, bands at 372 k-points): 52 s on 4 vCPUs (Intel Xeon Platinum 8488C).", "Together these used 23 vCPU-minutes."]}}